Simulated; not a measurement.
{"formula": "La6Co3Te", "space_group": "P2_1/m", "property": "electric field gradients and quadrupole couplings", "method": {"name": "r²SCAN", "program": "dft", "known_error": "In our tests on 74 crystals, 83 quadrupole couplings of various elements lay typically 10% from the measured ones, and within 25% four times in five, though small ones can be far off."}, "notes": ["The gradients are for atoms at rest. Vzz is the tensor's principal value of largest size. A coupling is the size of eQVzz/h, for the isotope's tabulated quadrupole moment Q (Stone, IAEA, INDC(NDS)-0833, 2021). A site's number counts its element's sites in the structure's order.", "Spin–orbit coupling is left out, which can move the gradients at and beside Te. In our tests it moved some heavy elements' by next to nothing, and Bi's in Bi₂Se₃ by over half."], "caution": "Some of these results are doubtful; see the notes after them.", "structure": {"cell": {"a": 11.9, "b": 4.09, "c": 12.301, "beta": 107.89}, "sites": [["La", "2e", 0.0294, 0.25, 0.3979], ["La", "2e", 0.1, 0.25, 0.9387], ["La", "2e", 0.3373, 0.25, 0.5446], ["La", "2e", 0.5834, 0.25, 0.916], ["La", "2e", 0.7246, 0.25, 0.2144], ["La", "2e", 0.8048, 0.25, 0.7473], ["Co", "2e", 0.0245, 0.25, 0.164], ["Co", "2e", 0.3429, 0.25, 0.9124], ["Co", "2e", 0.8192, 0.25, 0.5075], ["Te", "2e", 0.4404, 0.25, 0.3143]], "relaxed_in": "r²SCAN", "starting_structure": "a calculated one from the Alexandria database"}, "values": {"sites": {"La1": {"Vzz_1e21_V_per_m2": 3.65, "asymmetry": 0.93, "isotope": "139La", "quadrupole_coupling_size_MHz": 18.2, "highest_NQR_line_MHz": 3.53}, "La2": {"Vzz_1e21_V_per_m2": -11.3, "asymmetry": 0.29, "isotope": "139La", "quadrupole_coupling_size_MHz": 56.4, "highest_NQR_line_MHz": 12.0}, "La3": {"Vzz_1e21_V_per_m2": 3.1, "asymmetry": 0.19, "isotope": "139La", "quadrupole_coupling_size_MHz": 15.5, "highest_NQR_line_MHz": 3.3}, "La4": {"Vzz_1e21_V_per_m2": 6.93, "asymmetry": 0.31, "isotope": "139La", "quadrupole_coupling_size_MHz": 34.5, "highest_NQR_line_MHz": 7.32}, "La5": {"Vzz_1e21_V_per_m2": -5.31, "asymmetry": 0.86, "isotope": "139La", "quadrupole_coupling_size_MHz": 26.4, "highest_NQR_line_MHz": 5.21}, "La6": {"Vzz_1e21_V_per_m2": 5.78, "asymmetry": 0.43, "isotope": "139La", "quadrupole_coupling_size_MHz": 28.8, "highest_NQR_line_MHz": 6.05}, "Co1": {"Vzz_1e21_V_per_m2": -7.24, "asymmetry": 0.55, "Vzz_axis": "at 84° to its shortest bond (to La)", "isotope": "59Co", "quadrupole_coupling_size_MHz": 73.5, "highest_NQR_line_MHz": 15.3}, "Co2": {"Vzz_1e21_V_per_m2": 7.06, "asymmetry": 0.87, "Vzz_axis": "along b", "isotope": "59Co", "quadrupole_coupling_size_MHz": 71.7, "highest_NQR_line_MHz": 14.1}, "Co3": {"Vzz_1e21_V_per_m2": -8.11, "asymmetry": 0.75, "Vzz_axis": "towards a neighbouring La", "isotope": "59Co", "quadrupole_coupling_size_MHz": 82.4, "highest_NQR_line_MHz": 16.6}, "Te": {"Vzz_1e21_V_per_m2": -7.2, "asymmetry": 0.95}}}, "ground_state": {"method": "r²SCAN", "program": "dft", "energy_above_hull_meV_per_atom": 109, "magnetic_order": "none"}, "notes_on_the_results": {"notes": ["By Löwdin's projections, Co1's d orbitals hold 8.03 electrons, and dxy + dx²−y² − (dxz + dyz)/2 − dz² is −0.01, with z along the axis of Vzz; Co2's d orbitals hold 8.01 electrons, and dxy + dx²−y² − (dxz + dyz)/2 − dz² is +0.04, with z along the axis of Vzz; Co3's d orbitals hold 8.00 electrons, and dxy + dx²−y² − (dxz + dyz)/2 − dz² is +0.03, with z along the axis of Vzz. These counts move charge from anions to cations, so they compare only between sites with like neighbours, and to about 0.03 electron. A positive imbalance makes Vzz more positive, but uneven p orbitals, which aren't counted, often outweigh it.", "At La1, La2, La3, La4, La5, La6 and Te, a coarser mesh of k-points may change the gradient by up to a quarter, or by 0.04 × 10²¹ V/m² where it is small.", "Where the asymmetry is near 1, Vzz's sign and axis say little."]}, "run_times": {"this_property": ["r²SCAN single point with electric field gradients, 2 runs (20 atoms): 37 s (168 k-points) and 1.8 min (378 k-points) on 16 vCPUs.", "r²SCAN single point (20 atoms, 168 k-points): 80 s on 16 vCPUs (Intel Xeon).", "Together these used 59 vCPU-minutes."]}}